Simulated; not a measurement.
{"formula": "CaMg4Pt2", "space_group": "P4_2/mnm", "property": "orbital make-up of the electronic states", "method": {"name": "r²SCAN, with Löwdin's projections of the states", "program": "our DFT code", "known_error": "In our tests on 61 crystals, our DFT code and VASP agreed within 0.05 eV on a centre and 1 point on a share nine times in ten, but another choice of orbitals often changes a share by 10 to 60% of itself, and typically moves a centre by 0.1 eV, or by 0.3 for an early metal's d and 0.7 for a metal's p."}, "notes": ["Our DFT code projects the states on free atoms' orbitals, made orthogonal by Löwdin's method, and our own script averages over energy, so counts and shares are approximate.", "A shell's centre is the mean energy of the middle 80% of its filled states, over all its element's atoms, and its marks are the means around their 10% and 90% points. Its count includes its share of the bonds, so a formally empty shell has one too.", "Energies are from the Fermi level, and states are counted down to −12 eV. A shell may have gaps between its marks, so its centre is a mean and needn't be a level. Weight in a distant band can pull a mark far out, and the centre too.", "Densities of states are of both spins, and are converged to about 5%, except beside narrow peaks and in dips. Those at the Fermi level are averaged over about 0.1 eV, so beside a steep edge they take in its tail.", "The empty d shell of Ca is projected on for the shares, and not for the counts.", "The d shell of Ca is wide enough to take in part of the neighbours' states, so its weight at the Fermi level can be too high.", "These states are calculated without spin–orbit coupling, which would split Pt 5d."], "caution": "Some of these results are doubtful; see the notes after them.", "values": {"filled_shells": {"Pt 5d": {"electrons_per_atom": 9.5, "centre_eV": -3.18, "lower_mark_eV": -3.9, "upper_mark_eV": -2.5}}, "states_at_the_fermi_level_per_eV_per_atom": 0.4, "mean_states_per_eV_per_atom_in_ranges_from_the_fermi_level": {"−1.5 to 0 eV": 0.32, "−0.3 to 0 eV": 0.38, "0 to 0.3 eV": 0.39, "0 to 1.5 eV": 0.43}, "shares_at_the_fermi_level_percent": {"Ca 3d": 13, "Pt 5d": 9, "the rest": 78}, "states_at_the_fermi_level_per_eV_per_atom_of_its_element": {"Ca 3d": 0.37, "Pt 5d": 0.13}}, "structure": {"cell": {"a": 8.132, "c": 4.351}, "sites": [["Ca", "2a", 0, 0, 0], ["Mg", "8i", 0.168, 0.585, 0], ["Pt", "4f", 0.2689, 0.2689, 0]], "relaxed_in": "r²SCAN", "starting_structure": "a calculated one from the Alexandria database"}, "ground_state": {"method": "r²SCAN", "program": "our DFT code", "energy_above_hull_meV_per_atom": 45, "magnetic_order": "none"}, "notes_on_the_results": {"notes": ["Within 1.5 eV of the Fermi level the density of states, per eV and atom and averaged over about 0.1 eV, is highest (0.60) at +1.20 eV. Within 1.5 eV of the Fermi level it is lowest (0.22) at the lower end of that range.", "The rest of the states lies in shells that aren't named, such as most elements' outer s, or in no orbital, as between the atoms. At the Fermi level it is so large that the named shells are a poor description. Most metals' empty p shells aren't projected on, so their neighbours' counts and shares take in part of that weight."]}, "run_times": {"this_property": ["Our DFT code, r²SCAN single point with density of states, 2 runs (14 atoms, 200 k-points, 960-point k-mesh for the density of states): 30 to 39 s each on 16 vCPUs (Intel Xeon).", "Of these, the runs added for the analysis of the shells (methods run: r²SCAN) used 8.0 vCPU-minutes.", "Of these, the runs added for the analysis of the Fermi level (methods run: r²SCAN) used 10 vCPU-minutes.", "A calculation may also rest on runs that weren't added for it."]}}